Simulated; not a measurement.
{"formula": "Co9FeO20", "space_group": "P-1", "property": "relaxed structure and formation energy", "method": {"name": "r²SCAN+U+rVV10 (U = 2.3 eV on Co and 2.5 eV on Fe)", "program": "dft", "known_error": "On oxides and halides with a U in our tests, it missed measured formation enthalpies by 0.03 eV per atom and volumes by 2% on average. Its competing phases and elements may have used any of our builds. Put on one zero, their energies agreed within 0.13 meV per atom in nine of ten, but about one magnetic run in fifty ended in another state."}, "notes": ["The hull is built from a list of measured and predicted phases of these elements, in the same method. Most of those were relaxed by a learned potential and then loosely by DFT, which in a few left the potential's cell as it was.", "The energies of the metals with a U, and of O₂, F₂ and Cl₂, each have a shift that is fitted to measured formation enthalpies.", "A label such as Co1 counts that element's sites, in the structure's order.", "The formation energy is relative to Co's fitted energy, Fe's fitted energy and O₂'s fitted energy.", "In our tests on oxides, the gap in r²SCAN with a U missed measured ones by 0.5 eV on average, and was about as often too wide as too narrow.", "r²SCAN+U+rVV10 can choose the wrong magnetic order, or give one to a crystal that really has none."], "caution": "Some of these results are doubtful; see the notes after them.", "values": {"formation_energy_eV_per_atom": -0.829, "energy_above_hull_meV_per_atom": 220, "band_gap_eV": 0.65, "density_g_per_cm3": 5.02, "volume_Å3_per_atom": 9.99, "magnetic_order": "antiferromagnetic", "kind_of_order_is_decided_in_this_method": true, "net_moment_μB_per_formula_unit": 0.0, "dimensions_of_bonding": 2, "is_polar": false, "nearest_neighbours_Å": {"Co–O": 1.84, "Fe–O": 1.86}, "neighbours": {"Co1, Co2, Co3, Co4 and Co5": "6 O at 1.84 to 1.89 Å [CoO₆ octahedron, angles 82 to 98°]", "Fe": "6 O (2 at 1.86, 2 at 1.92 and 2 at 1.97 Å) [FeO₆ octahedron, angles 82 to 98°]", "O1, O2, O3, O6, O7, O8 and O10": "3 Co at 1.85 to 1.89 Å", "O4, O5 and O9": "2 Co at 1.84 to 1.89 Å and 1 Fe at 1.86 to 1.97 Å"}, "shortest_distances_of_other_pairs_Å": {"Co–Co": 2.78, "Co–Fe": 2.81}, "lowest_mixture_of_other_formulas": [{"formula": "Co3O4", "space_group": "Fd-3m", "share_of_atoms": 0.7, "formation_energy_eV_per_atom": -1.294, "structure_is_from": "the Materials Project"}, {"formula": "O2", "share_of_atoms": 0.217}, {"formula": "Fe2O3", "space_group": "R-3c", "share_of_atoms": 0.083, "formation_energy_eV_per_atom": -1.715, "structure_is_from": "the Materials Project"}], "energy_above_that_mixture_meV_per_atom": 220}, "structure": {"cell": {"a": 4.893, "b": 7.398, "c": 8.904, "alpha": 78.99, "beta": 84.6, "gamma": 71.42}, "sites": [["Co", "1a", 0, 0, 0], ["Co", "2i", 0.1018, 0.299, 0.4977], ["Co", "2i", 0.2, 0.6, 1], ["Co", "2i", 0.2972, 0.9016, 0.5013], ["Co", "2i", 0.4, 0.2, 0], ["Fe", "1h", 0.5, 0.5, 0.5], ["O", "2i", 0.0307, 0.0773, 0.6057], ["O", "2i", 0.0739, 0.2234, 0.894], ["O", "2i", 0.1264, 0.3767, 0.1058], ["O", "2i", 0.1662, 0.5222, 0.392], ["O", "2i", 0.2117, 0.6857, 0.6103], ["O", "2i", 0.2739, 0.8233, 0.8942], ["O", "2i", 0.3262, 0.9766, 0.106], ["O", "2i", 0.3777, 0.1198, 0.3931], ["O", "2i", 0.4266, 0.2764, 0.6059], ["O", "2i", 0.4738, 0.4234, 0.8939]], "relaxed_in": "r²SCAN+U+rVV10 (U = 2.3 eV on Co and 2.5 eV on Fe)", "before_relaxation": {"source": "a calculated one from the Materials Project", "space_group": "P-1", "cell": {"a": 4.923, "b": 7.528, "c": 9.793, "alpha": 80.39, "beta": 85.72, "gamma": 71.15}, "sites": [["Co", "1a", 0, 0, 0], ["Co", "2i", 0.1015, 0.2956, 0.4983], ["Co", "2i", 0.2001, 0.6, 0.9998], ["Co", "2i", 0.2975, 0.9019, 0.5014], ["Co", "2i", 0.3999, 0.2001, 0], ["Fe", "1h", 0.5, 0.5, 0.5], ["O", "2i", 0.0305, 0.0792, 0.5968], ["O", "2i", 0.0703, 0.2204, 0.9038], ["O", "2i", 0.1295, 0.3799, 0.0963], ["O", "2i", 0.1672, 0.5222, 0.4026], ["O", "2i", 0.2095, 0.6941, 0.6026], ["O", "2i", 0.2709, 0.8202, 0.9037], ["O", "2i", 0.3294, 0.9797, 0.0963], ["O", "2i", 0.3716, 0.1183, 0.4025], ["O", "2i", 0.4291, 0.2722, 0.5979], ["O", "2i", 0.4705, 0.4203, 0.9035]]}}, "notes_on_the_results": {"notes": ["DFT reaches this structure both by itself and after a learned potential has taken the relaxation's first steps. No distortion of lower symmetry was looked for, except any that an order of spins or orbitals brings, so the crystal may be unstable against one.", "Through their 6 O, Co1, Co3 and Co5 each share edges with 6 Co. Through its 6 O, Co2 shares edges with 4 Co and 2 Fe. Through its 6 O, Co4 shares edges with 5 Co and 1 Fe. Through its 6 O, Fe shares edges with 6 Co.", "The strongest bonds, judged by their lengths, form layers, and the shortest contact between those is O–O at 2.93 Å.", "No other structure of this formula was found to lie lower.", "Occupations of the d shells' natural orbitals, out of 1 for each spin, with U = 2.3 eV on Co and 2.5 eV on Fe: Co1, majority 0.99 × 3, 0.56, 0.55 and minority 0.99 × 2, 0.44, 0.41, 0.14; Co2, majority 0.99 × 3, 0.54, 0.52 and minority 0.99, 0.98, 0.47, 0.38, 0.23; Co3, majority 0.99 × 3, 0.56, 0.55 and minority 0.99 × 2, 0.44, 0.41, 0.14; Co4, majority 0.99 × 3, 0.55, 0.54 and minority 0.99 × 2, 0.45, 0.40, 0.19. Other sites are left out.", "The electrons with a U may settle in several states, and this is the lowest that a search found in this cell.", "Whether the band gap is direct is left open, since the calculated cell, of 60 atoms, is nearly 20 copies of a smaller one, whose bands it folds together."]}, "run_times": {"relaxation_and_ground_state": ["The learned potential PET-OMat, first guess at the structure, which DFT may not use (30 atoms): 17 s on 4 vCPUs (AMD EPYC).", "r²SCAN+U+rVV10 single point, 9 runs (30 atoms, spin-polarised): from 50 s to 9.6 min (both of those: 30 k-points) on 4 vCPUs, summing to 35 min.", "r²SCAN+U+rVV10 single point, 4 runs (30 atoms, 30 k-points, spin-polarised): 4 to 5 s each on one H100 GPU, summing to 17 s.", "r²SCAN+U+rVV10 single point, 83 runs: from 16 s (30 atoms, 72 k-points, light settings) to 3.9 min (30 atoms, 30 k-points, spin-polarised) on 16 vCPUs, summing to 60 min.", "r²SCAN+U+rVV10 search for the lowest filling of the orbitals, 3 runs (30 atoms, spin-polarised, light settings): from 11 min to 38 min (both of those: 12 k-points) on 4 vCPUs (Intel Xeon), summing to 67 min.", "r²SCAN+U+rVV10 search for the lowest filling of the orbitals (60 atoms, 6 k-points, spin-polarised, light settings): 73 s on 16 vCPUs (AMD EPYC).", "r²SCAN+U+rVV10 relaxation, 3 runs (30 atoms, spin-polarised): from 5 s (72 k-points, 2 steps) to 11 s (64 k-points, 12 steps) on one H100 GPU, summing to 23 s.", "r²SCAN+U+rVV10 relaxation, 18 runs (spin-polarised): from 36 s (30 atoms, 36 k-points, 2 steps) to 3.6 min (60 atoms, 36 k-points, 10 steps) on 16 vCPUs, summing to 45 min.", "r²SCAN+U+rVV10 single point, 3 runs (30 atoms, spin-polarised): from 77 s (96 k-points, light settings) to 6.8 min (30 k-points) on 16 vCPUs (AMD EPYC), summing to 14 min.", "r²SCAN+U+rVV10 single point (30 atoms, 30 k-points, spin-polarised): 78 s on one H100 GPU.", "r²SCAN+U+rVV10 single point, 2 runs (30 atoms, 36 k-points, spin-polarised): 3.8 to 7.6 min each on 4 vCPUs (Intel Xeon).", "r²SCAN+U+rVV10 single point, with its SCF unconverged (30 atoms, 30 k-points, spin-polarised): 10 min on 4 vCPUs (Intel Xeon Platinum 8375C).", "r²SCAN+U+rVV10 single point with band energies, 2 runs (60 atoms, 96 k-points, spin-polarised): 3.6 min (bands at 82 k-points) and 3.9 min (bands at 130 k-points) on 16 vCPUs.", "Together these used 42 vCPU-hours and 2.0 min of an H100."]}}